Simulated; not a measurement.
{"series": "Ions by the loss of O from SiOBrₙ, in the gas", "what_changes": "the number of Br ligands, n", "about": "These values are gathered from the members' own records, and the series may have further members that aren't given here. A pair of members is compared in the methods that have both. The methods disagree on it if two put it in opposite orders, each by more than any stated margin, and it's otherwise too close to tell if one is within that margin. Signs are counted likewise. A percentage is null where the mean size is within the margin. Agreement between methods doesn't show that they're right.", "quantities": [{"quantity": "the threshold at 0 K of dissociative attachment, with the electron on what is lost, in eV", "methods_and_checks": ["A threshold is the least energy that an electron has to bring for the parts at rest, with no barrier or resonance calculated, and a negative one means that the step gives out energy. Single points in PySCF, in a triple-zeta basis with diffuse functions (quadruple zeta for CCSD(T)), on ωB97X-D3(BJ) structures, with a shared spin–orbit shift and, unless the value is vertical, zero-point energy. A member may never have been made. Each ion has the lowest form that any start reached. Other isomers weren't searched for, and may lie lower. Thresholds of attachment aren't checked against measurements."], "members": [{"member": "e⁻ + SiO → Si + O⁻", "ωB97M-V": 6.78, "PBE0-D3(BJ)": 6.46, "r²SCAN-D4": 6.55, "B2GP-PLYP-D3(BJ)": 6.73, "CCSD(T)": 6.73}, {"member": "e⁻ + SiOBr → SiBr + O⁻", "ωB97M-V": 4.1, "PBE0-D3(BJ)": 4.12, "r²SCAN-D4": 4.33, "B2GP-PLYP-D3(BJ)": 4.23, "CCSD(T)": 4.18}, {"member": "e⁻ + SiOBr2 → SiBr2 + O⁻", "ωB97M-V": 3.88, "PBE0-D3(BJ)": 3.95, "r²SCAN-D4": 4.11, "B2GP-PLYP-D3(BJ)": 4.08, "CCSD(T)": 4.06}], "agreement": {"margin": 0.05, "all methods": {"on_each_member's_sign": {"agree": 3, "disagree": 0}, "on_each_pair's_order": {"agree": 3, "disagree": 0}}, "PBE0-D3(BJ) against ωB97M-V": {"on_each_member's_sign": {"agree": 3, "disagree": 0}, "on_each_pair's_order": {"agree": 3, "disagree": 0}, "mean_difference": -0.0767, "mean_absolute_difference_as_percent_of_the_mean_size": 2.8, "mean_absolute_difference_in_changes_between_members_as_percent_of_their_mean_size": 13.4}, "r²SCAN-D4 against ωB97M-V": {"on_each_member's_sign": {"agree": 3, "disagree": 0}, "on_each_pair's_order": {"agree": 3, "disagree": 0}, "mean_difference": 0.0767, "mean_absolute_difference_as_percent_of_the_mean_size": 4.7, "mean_absolute_difference_in_changes_between_members_as_percent_of_their_mean_size": 15.9}, "B2GP-PLYP-D3(BJ) against ωB97M-V": {"on_each_member's_sign": {"agree": 3, "disagree": 0}, "on_each_pair's_order": {"agree": 3, "disagree": 0}, "mean_difference": 0.0933, "mean_absolute_difference_as_percent_of_the_mean_size": 2.6, "mean_absolute_difference_in_changes_between_members_as_percent_of_their_mean_size": 8.6}, "CCSD(T) against ωB97M-V": {"on_each_member's_sign": {"agree": 3, "disagree": 0}, "on_each_pair's_order": {"agree": 3, "disagree": 0}, "mean_difference": 0.07, "mean_absolute_difference_as_percent_of_the_mean_size": 2.1, "mean_absolute_difference_in_changes_between_members_as_percent_of_their_mean_size": 7.9}}}, {"quantity": "the threshold at 0 K of dissociative ionisation, in eV", "methods_and_checks": ["A threshold is the least energy that an electron has to bring for the parts at rest, with no barrier or resonance calculated, and a negative one means that the step gives out energy. Single points in PySCF, in a triple-zeta basis with diffuse functions (quadruple zeta for CCSD(T)), on ωB97X-D3(BJ) structures, with a shared spin–orbit shift and, unless the value is vertical, zero-point energy. A member may never have been made. Each ion has the lowest form that any start reached. Other isomers weren't searched for, and may lie lower. The check that follows covers only the members that are marked as within it. On 16 measured thresholds of dissociative ionisation (of halomethanes, three hydrides and three carbonyls), ωB97M-V is off by a mean of 0.25 eV (2.1%), which passes the limit of 3% that was set beforehand, as do its trends."], "members": [{"member": "e⁻ + SiO → Si⁺ + O + 2 e⁻", "ωB97M-V": 16.15, "PBE0-D3(BJ)": 16.02, "r²SCAN-D4": 16.33, "B2GP-PLYP-D3(BJ)": 16.11, "CCSD(T)": 16.24}, {"member": "e⁻ + SiOBr → SiBr⁺ + O + 2 e⁻", "ωB97M-V": 12.67, "PBE0-D3(BJ)": 12.88, "r²SCAN-D4": 13.24, "B2GP-PLYP-D3(BJ)": 12.84, "CCSD(T)": 12.84}, {"member": "e⁻ + SiOBr2 → SiBr2⁺ + O + 2 e⁻", "ωB97M-V": 14.63, "PBE0-D3(BJ)": 14.42, "r²SCAN-D4": 14.59, "B2GP-PLYP-D3(BJ)": 14.6, "CCSD(T)": 14.72}], "agreement": {"margin": 0.05, "all methods": {"on_each_member's_sign": {"agree": 3, "disagree": 0}, "on_each_pair's_order": {"agree": 3, "disagree": 0}}, "PBE0-D3(BJ) against ωB97M-V": {"on_each_member's_sign": {"agree": 3, "disagree": 0}, "on_each_pair's_order": {"agree": 3, "disagree": 0}, "mean_difference": -0.0433, "mean_absolute_difference_as_percent_of_the_mean_size": 1.3, "mean_absolute_difference_in_changes_between_members_as_percent_of_their_mean_size": 12.1}, "r²SCAN-D4 against ωB97M-V": {"on_each_member's_sign": {"agree": 3, "disagree": 0}, "on_each_pair's_order": {"agree": 3, "disagree": 0}, "mean_difference": 0.237, "mean_absolute_difference_as_percent_of_the_mean_size": 1.8, "mean_absolute_difference_in_changes_between_members_as_percent_of_their_mean_size": 17.5}, "B2GP-PLYP-D3(BJ) against ωB97M-V": {"on_each_member's_sign": {"agree": 3, "disagree": 0}, "on_each_pair's_order": {"agree": 3, "disagree": 0}, "mean_difference": 0.0333, "mean_absolute_difference_as_percent_of_the_mean_size": 0.6, "mean_absolute_difference_in_changes_between_members_as_percent_of_their_mean_size": 6.0}, "CCSD(T) against ωB97M-V": {"on_each_member's_sign": {"agree": 3, "disagree": 0}, "on_each_pair's_order": {"agree": 3, "disagree": 0}, "mean_difference": 0.117, "mean_absolute_difference_as_percent_of_the_mean_size": 0.8, "mean_absolute_difference_in_changes_between_members_as_percent_of_their_mean_size": 2.3}}}, {"quantity": "the threshold at 0 K of dissociative attachment, with the electron on what remains, in eV", "methods_and_checks": ["A threshold is the least energy that an electron has to bring for the parts at rest, with no barrier or resonance calculated, and a negative one means that the step gives out energy. Single points in PySCF, in a triple-zeta basis with diffuse functions (quadruple zeta for CCSD(T)), on ωB97X-D3(BJ) structures, with a shared spin–orbit shift and, unless the value is vertical, zero-point energy. A member may never have been made. Each ion has the lowest form that any start reached. Other isomers weren't searched for, and may lie lower. Thresholds of attachment aren't checked against measurements."], "members": [{"member": "e⁻ + SiO → Si⁻ + O", "ωB97M-V": 6.97, "PBE0-D3(BJ)": 6.38, "r²SCAN-D4": 6.52, "B2GP-PLYP-D3(BJ)": 6.85, "CCSD(T)": 6.72}, {"member": "e⁻ + SiOBr → SiBr⁻ + O", "ωB97M-V": 4.33, "PBE0-D3(BJ)": 4.07, "r²SCAN-D4": 4.34, "B2GP-PLYP-D3(BJ)": 4.32, "CCSD(T)": 4.22}, {"member": "e⁻ + SiOBr2 → SiBr2⁻ + O", "ωB97M-V": 4.0, "PBE0-D3(BJ)": 3.77, "r²SCAN-D4": 4.01, "B2GP-PLYP-D3(BJ)": 4.03, "CCSD(T)": 4.01}], "agreement": {"margin": 0.05, "all methods": {"on_each_member's_sign": {"agree": 3, "disagree": 0}, "on_each_pair's_order": {"agree": 3, "disagree": 0}}, "PBE0-D3(BJ) against ωB97M-V": {"on_each_member's_sign": {"agree": 3, "disagree": 0}, "on_each_pair's_order": {"agree": 3, "disagree": 0}, "mean_difference": -0.36, "mean_absolute_difference_as_percent_of_the_mean_size": 7.1, "mean_absolute_difference_in_changes_between_members_as_percent_of_their_mean_size": 12.1}, "r²SCAN-D4 against ωB97M-V": {"on_each_member's_sign": {"agree": 3, "disagree": 0}, "on_each_pair's_order": {"agree": 3, "disagree": 0}, "mean_difference": -0.143, "mean_absolute_difference_as_percent_of_the_mean_size": 3.1, "mean_absolute_difference_in_changes_between_members_as_percent_of_their_mean_size": 15.5}, "B2GP-PLYP-D3(BJ) against ωB97M-V": {"on_each_member's_sign": {"agree": 3, "disagree": 0}, "on_each_pair's_order": {"agree": 3, "disagree": 0}, "mean_difference": -0.0333, "mean_absolute_difference_as_percent_of_the_mean_size": 1.0, "mean_absolute_difference_in_changes_between_members_as_percent_of_their_mean_size": 5.1}, "CCSD(T) against ωB97M-V": {"on_each_member's_sign": {"agree": 3, "disagree": 0}, "on_each_pair's_order": {"agree": 3, "disagree": 0}, "mean_difference": -0.117, "mean_absolute_difference_as_percent_of_the_mean_size": 2.4, "mean_absolute_difference_in_changes_between_members_as_percent_of_their_mean_size": 8.8}}}]}